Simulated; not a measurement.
{"formula": "Na3OsO4(OH)2", "space_group": "P2_1/m", "property": "electric field gradients and quadrupole couplings", "method": {"name": "r²SCAN", "program": "dft", "known_error": "These runs use the DFT code's usual PAW data, as the ground state did."}, "notes": ["The gradients are for atoms at rest. Vzz is the tensor's principal value of largest size. A coupling is the size of eQVzz/h, for the isotope's tabulated quadrupole moment Q (Stone, IAEA, INDC(NDS)-0833, 2021). A site's number counts its element's sites in the structure's order.", "Spin–orbit coupling is left out, which can move the gradients at and beside Os. In our tests it moved some heavy elements' by next to nothing, and Bi's in Bi₂Se₃ by over half.", "We haven't compared a gradient at Os with measurement, so the known error doesn't cover it.", "The gradients are those of the magnetic state, whose order, uneven filling of the orbitals or slight distortion can give a site a gradient or an asymmetry that the structure's symmetry forbids. Where it makes a site's atoms differ, the largest is given. An NQR line leaves out the hyperfine field of that order, which would split it.", "Our tests had no ²H. Where water or a CH₃, NH₃ or NH₄ group turns, a measured coupling is an average, and can be far smaller.", "The gradient at Os depends on how its open d shell is filled, which spin–orbit coupling, left out here, can change. In our tests on four salts of Fe with nearly degenerate d orbitals, the splittings were mostly 1.6 to 3 times too large.", "The remaining notes are on the crystal's structure and ground state.", "The magnetic orders were compared without spin–orbit coupling, which is strong on Os, and can change which is lowest.", "r²SCAN can choose the wrong magnetic order, or give one to a crystal that really has none."], "caution": "Some of these results are doubtful; see the notes after them.", "structure": {"cell": {"a": 5.72, "b": 9.213, "c": 5.906, "beta": 118.01}, "sites": [["Na", "2e", 0.0179, 0.25, 0.4799], ["Na", "4f", 0.4542, 0.0726, 0.2492], ["Os", "2e", 0.7824, 0.25, 0.8789], ["O", "2e", 0.1322, 0.25, 0.0166], ["O", "2e", 0.4634, 0.25, 0.6077], ["O", "4f", 0.1776, 0.5821, 0.3541], ["O", "4f", 0.2572, 0.6085, 0.9283], ["H", "4f", 0.0149, 0.5288, 0.2505]], "relaxed_in": "r²SCAN", "starting_structure": "a measured one from the Crystallography Open Database"}, "values": {"sites": {"Na1": {"Vzz_1e21_V_per_m2": -0.71, "asymmetry": 0.64, "isotope": "23Na", "quadrupole_coupling_size_MHz": 1.78, "highest_NQR_line_MHz": 0.951}, "Na2": {"Vzz_1e21_V_per_m2": 1.12, "asymmetry": 0.54, "isotope": "23Na", "quadrupole_coupling_size_MHz": 2.81, "highest_NQR_line_MHz": 1.48}, "Os": {"Vzz_1e21_V_per_m2": -13.0, "asymmetry": 0.63, "Vzz_axis": "towards a neighbouring O", "isotope": "189Os", "quadrupole_coupling_size_MHz": 271, "highest_NQR_line_MHz": 144}, "O1": {"Vzz_1e21_V_per_m2": -6.06, "asymmetry": 0.83, "isotope": "17O", "quadrupole_coupling_size_MHz": 3.75, "highest_NQR_line_MHz": 1.02}, "O2": {"Vzz_1e21_V_per_m2": -6.01, "asymmetry": 0.73, "isotope": "17O", "quadrupole_coupling_size_MHz": 3.72, "highest_NQR_line_MHz": 1.03}, "O3": {"Vzz_1e21_V_per_m2": 10.6, "asymmetry": 0.73, "isotope": "17O", "quadrupole_coupling_size_MHz": 6.57, "highest_NQR_line_MHz": 1.82}, "O4": {"Vzz_1e21_V_per_m2": -6.61, "asymmetry": 0.77, "isotope": "17O", "quadrupole_coupling_size_MHz": 4.09, "highest_NQR_line_MHz": 1.13}, "H": {"Vzz_1e21_V_per_m2": 3.74, "asymmetry": 0.05, "isotope": "2H", "quadrupole_coupling_size_MHz": 0.258, "highest_NQR_line_MHz": 0.197}}}, "ground_state": {"method": "r²SCAN", "program": "dft", "energy_above_hull_meV_per_atom": 0, "magnetic_order": "antiferromagnetic"}, "notes_on_the_results": {"notes": ["By Löwdin's projections in the DFT code, Os's d orbitals hold 5.49 electrons, and dxy + dx²−y² − (dxz + dyz)/2 − dz² is +0.36, with z along the axis of Vzz. These counts move charge from anions to cations, so they compare only between sites with like neighbours, and to about 0.03 electron. A positive imbalance makes Vzz more positive, but uneven p orbitals, which aren't counted, often outweigh it.", "Where the asymmetry is near 1, Vzz's sign and axis say little.", "The remaining notes are on the crystal's structure and ground state.", "Without a U, the gap in r²SCAN of a compound with moments on an open d shell can be several times too narrow."]}, "run_times": {"this_property": ["r²SCAN single point with electric field gradients (48 atoms, 72 k-points, spin-polarised): 51 s on 16 vCPUs (Intel Xeon).", "r²SCAN single point (48 atoms, 72 k-points, spin-polarised): 87 s on 16 vCPUs (AMD EPYC).", "Together these used 37 vCPU-minutes."]}}